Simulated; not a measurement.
{"formula": "YPSe3S", "space_group": "P-1", "property": "spin–orbit splittings at the band edges", "method": {"name": "r²SCAN with spin–orbit coupling", "program": "dft", "known_error": "In our tests on 11 semiconductors with no atom heavier than tellurium, r²SCAN's split-off energies were typically 5% under the measured ones (in Carrier and Wei, arXiv:cond-mat/0403409), while its gaps are usually too narrow, and its spin splittings have had only one test against measurement (Sakano et al., arXiv:1205.3005)."}, "notes": ["The bands, and so the gap, were made self-consistent with spin–orbit coupling, with no atom moved.", "The crystal has an inversion, which with time reversal keeps every level twofold, so no band's spins are split.", "Coordinates of k are in the reciprocal axes of the conventional cell.", "The remaining notes are on the crystal's structure and ground state.", "The gap in r²SCAN+rVV10 is typically 20 to 30% too narrow, by our tests."], "caution": "The crystal's structure or ground state is in some doubt; see the notes after the results.", "values": {"r²SCAN_gap_without_the_coupling_eV": 1.82, "r²SCAN_gap_with_the_coupling_eV": 1.8, "valence_top_at": "near k = (−0.23, 0.02, 0.1)", "conduction_bottom_at": "near k = (0.08, 0.02, 0.3)", "valence_spin_splitting_meV": 0, "valence_spin_splitting_coefficient_α_eV_Å": 0, "conduction_spin_splitting_meV": 0, "conduction_spin_splitting_coefficient_α_eV_Å": 0}, "structure": {"cell": {"a": 6.612, "b": 6.849, "c": 7.009, "alpha": 83.98, "beta": 87.41, "gamma": 83.88}, "sites": [["Y", "2i", 0.2085, 0.2059, 0.0681], ["P", "2i", 0.3083, 0.7673, 0.7967], ["Se", "2i", 0.0928, 0.0353, 0.7312], ["Se", "2i", 0.1133, 0.532, 0.7531], ["Se", "2i", 0.3833, 0.7647, 0.104], ["S", "2i", 0.438, 0.2462, 0.3716]], "relaxed_in": "r²SCAN+rVV10", "starting_structure": "a calculated one from the Open Quantum Materials Database"}, "ground_state": {"method": "r²SCAN+rVV10", "program": "dft", "energy_above_hull_meV_per_atom": 11, "magnetic_order": "none"}, "notes_on_the_results": {"notes": ["Without the coupling, neither edge is a threefold level that lies clear of the other bands, so no split-off energy is given.", "The remaining notes are on the crystal's structure and ground state.", "Another structure of this formula, one from OQMD in space group P-1 too but with its atoms arranged differently, lies 10 meV per atom below the crystal."]}, "run_times": {"this_property": ["r²SCAN single point (12 atoms, 36 k-points): 13 s on 4 vCPUs (AMD EPYC).", "r²SCAN single point (12 atoms, 140 k-points): 11 s on 16 vCPUs (AMD EPYC).", "r²SCAN single point with band energies, 2 runs (12 atoms, 36 k-points): 8 s (bands at 53 k-points) and 17 s (bands at 125 k-points) on 16 vCPUs (AMD EPYC).", "r²SCAN single point with band energies (12 atoms, 36 k-points, bands at 30 k-points): 19 s on 4 vCPUs (AMD EPYC).", "r²SCAN+SOC single point with band energies (12 atoms, 36 k-points, with a search for the band edges over many further k-points): 16 s on 16 vCPUs (AMD EPYC).", "Together these used 16 vCPU-minutes."]}}